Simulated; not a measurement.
{"formula": "RbSr2NbO5", "space_group": "Immm", "property": "electric field gradients and quadrupole couplings", "method": {"name": "r²SCAN", "program": "dft", "known_error": "In our tests on 74 crystals, 83 quadrupole couplings of various elements lay typically 10% from the measured ones, and within 25% four times in five, though small ones can be far off."}, "notes": ["The gradients are for atoms at rest. Vzz is the tensor's principal value of largest size. A coupling is the size of eQVzz/h, for the isotope's tabulated quadrupole moment Q (Stone, IAEA, INDC(NDS)-0833, 2021). A site's number counts its element's sites in the structure's order.", "The remaining notes are on the crystal's structure and ground state.", "In a wide-gap oxide of Ti, V, Nb, Ta, Mo or W, the gap in r²SCAN is typically 0 to 15% below the measured edge of absorption, by our tests."], "structure": {"cell": {"a": 4.03, "b": 6.279, "c": 11.45}, "sites": [["Rb", "2a", 0, 0, 0], ["Sr", "4j", 0.5, 0, 0.277], ["Nb", "2c", 0.5, 0.5, 0], ["O", "2d", 0.5, 0, 0.5], ["O", "8l", 0, 0.214, 0.3708]], "relaxed_in": "r²SCAN", "starting_structure": "a guess, made by putting other elements into another crystal's structure, and relaxing or resizing it with learned potentials"}, "values": {"sites": {"Rb": {"Vzz_1e21_V_per_m2": 9.14, "asymmetry": 0.16, "isotope": "87Rb", "quadrupole_coupling_size_MHz": 29.5, "highest_NQR_line_MHz": 14.8}, "Sr": {"Vzz_1e21_V_per_m2": 5.7, "asymmetry": 0.36, "isotope": "87Sr", "quadrupole_coupling_size_MHz": 42.1, "highest_NQR_line_MHz": 6.94}, "Nb": {"Vzz_1e21_V_per_m2": -8.24, "asymmetry": 0.73, "Vzz_axis": "along c", "isotope": "93Nb", "quadrupole_coupling_size_MHz": 63.7, "highest_NQR_line_MHz": 10.2}, "O1": {"Vzz_1e21_V_per_m2": 2.09, "asymmetry": 0.28, "isotope": "17O", "quadrupole_coupling_size_MHz": 1.29, "highest_NQR_line_MHz": 0.382}, "O2": {"Vzz_1e21_V_per_m2": 1.67, "asymmetry": 0.65, "isotope": "17O", "quadrupole_coupling_size_MHz": 1.04, "highest_NQR_line_MHz": 0.29}}}, "ground_state": {"method": "r²SCAN", "program": "dft", "energy_above_hull_meV_per_atom": 6, "magnetic_order": "none"}, "notes_on_the_results": {"notes": ["By Löwdin's projections, Nb's d orbitals hold 3.09 electrons, and dxy + dx²−y² − (dxz + dyz)/2 − dz² is −0.07, with z along the axis of Vzz. These counts move charge from anions to cations, so they compare only between sites with like neighbours, and to about 0.03 electron. A positive imbalance makes Vzz more positive, but uneven p orbitals, which aren't counted, often outweigh it."]}, "run_times": {"this_property": ["r²SCAN single point with electric field gradients (9 atoms, 300 k-points): 5 s on 4 vCPUs (AMD EPYC).", "r²SCAN single point (9 atoms, 300 k-points): 29 s on 4 vCPUs (Intel Xeon).", "Together these used 2.3 vCPU-minutes."]}}